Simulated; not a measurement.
{"title": "Diffusion of B through ordered Ta₄N₃, as an interstitial", "series": ["B in conducting nitrides, between the sites", "Light impurities in ordered Ta₄N₃, between the sites"], "method": "Plane-wave PAW DFT in VASP 6.6.1, in a neutral periodic cell of the ideal crystal, of fixed size, with no spin–orbit coupling. The supercells have no spin, though PBEsol tested the guest's main structures for a moment. The learned potentials PET-MAD-S 1.6 and PET-OMat-S 1.0 proposed structures and shaped the optimiser's steps, and give none of the values. r²SCAN relaxed them with quicker settings: a coarse 2×2×2 k-mesh, a smearing of 0.2 eV, a cutoff of 400 eV, and softer PAW datasets, some with fewer semicore shells. Those also gave the guest's force constants, by central differences with the host held still. Its final energies are single points at 500 eV, with the recommended or harder datasets, on a 5×5×5 mesh in the coarse mesh's density (Harris's energy), extrapolated from a smearing of 0.1 eV to none. For those each structure was given any symmetry that it had within 0.1 Å, and stretched to those datasets' lattice, which was relaxed at 800 eV. r²SCAN+rVV10, PBEsol and RPBE gave single points at those structures on the coarse mesh, stretched to each one's own lattice (for r²SCAN+rVV10 only to first order, by the pressure), and take r²SCAN's correction for the mesh and its force constants. Each relaxed its own gases and elements.", "search": "Between them the potentials found 77 forms and tried 373 paths. r²SCAN's runs on those that could matter numbered 126 for single points, 1 for relaxations and 12 for searches for saddles. Each new saddle that converged was followed down to its ends. Twenty random cases were searched again, harder and from another seed but with the same potentials. They gave no path that was over 0.02 eV (1%) lower. The guest may push out a host atom that stays near, but the crystal has no other defect. In a real film, grain boundaries are often much faster than the lattice.", "definitions": "A migration barrier is the highest saddle of the lowest path found on which the guest can travel without end in those directions, over its lowest form. Directions are on the conventional cell's three axes. The diffusivity is a lone interstitial's, from harmonic transition-state theory for each hop found, summed over the crystal's network of them. It counts only the guest's own vibrations, and leaves out the host's, tunnelling, recrossing, expansion, melting and changes of phase. The theory fails where a barrier is under a few kT, and an error of 0.1 eV is 0.75 decades at 400 °C. The activation energy and D₀ are those of the tangent to ln D against 1/kT. The permeability is the interstitials' steady flux times a film's thickness, with 1 bar of each named gas on one side and no guest on the other. It assumes a dilute solution, surfaces in equilibrium with the gases, and that no compound of the guest forms, so under a reactive gas it's only a coefficient, to be scaled down to the guest's real activity. A relaxation volume is the defect's swelling of the crystal at a fixed shape: the rise in the cell's pressure times its volume, over the bulk modulus for an even scaling of the perfect crystal. A free crystal's can differ much where the crystal is anisotropic or its atoms shift under pressure, and a small one even in sign. The strain energy is roughly what the even swelling would release, and hasn't been taken off.", "known_errors": "The main method was set against measurements of B, C, N or O in compounds: 1 of its activation energies was off by 8% (0.17 eV too high). That had too few cases for a verdict. Any other quantity here is unchecked. In tests, a still finer mesh moved barriers by up to 0.04 eV (3%) in eight cases, harder datasets at 600 eV by up to 0.01 eV (1%) in six, and a self-consistent density by as much in five. The fine mesh's own correction can be 0.2 eV (about 10%), so the path that the coarse one chose may not be quite the lowest. The cell's size wasn't tested. Relaxation volumes come from the coarse mesh, and were up to 12% off for five interstitials, and probably about 20% for copper's vacancy, though one doubtful test gave 50%. A hop that seemed to lie well under the highest had only one single point, which can miss its top.", "doubts": ["Some of these results are doubtful; see the notes after them."], "host": {"name": "ordered Ta₄N₃", "structure": "Nb₄N₃ type, which is rock salt with ordered vacancies on a quarter of the nitrogen sites", "space_group": "I4/mmm (139)", "r²SCAN lattice constants, Å": [4.386, 4.386, 8.591], "r²SCAN bulk modulus, under a uniform stretch with no relaxation, GPa": 327, "supercell": "112 sites, about 12 Å or more from their images", "formation energy, eV per atom": {"r²SCAN": -1.03, "r²SCAN+rVV10": -1.1, "PBEsol": -1.1, "RPBE": -0.75}, "r²SCAN mean Bader charges, e": {"Ta": 1.38, "N": -1.84}}, "traps": "In r²SCAN, the N vacancy binds this guest by 0.15 eV. Such traps lower the effective diffusivity, but not the steady permeation by interstitials.", "values": {"migration barrier in all three dimensions, eV": {"static": {"r²SCAN": 4.73, "r²SCAN+rVV10": 4.79, "PBEsol": 4.91, "RPBE": 4.59}, "with zero-point energies": {"r²SCAN": 4.7, "r²SCAN+rVV10": 4.75, "PBEsol": 4.87, "RPBE": 4.55}}, "agreement": "r²SCAN, r²SCAN+rVV10, PBEsol and RPBE put the lowest static barrier from 4.59 to 4.91 eV, a spread of 7% of r²SCAN's value.", "diffusivity in the fastest direction": {"direction, in r²SCAN at 400 °C": "along [0 0 1]", "log₁₀ D, with D in m²/s": {"100 °C": {"r²SCAN": -68.7, "r²SCAN+rVV10": -69.5, "PBEsol": -71.1, "RPBE": -66.8}, "400 °C": {"r²SCAN": -40.3, "r²SCAN+rVV10": -40.7, "PBEsol": -41.6, "RPBE": -39.3}, "800 °C": {"r²SCAN": -27.2, "r²SCAN+rVV10": -27.4, "PBEsol": -28.0, "RPBE": -26.5}}, "activation energy at 400 °C, eV": {"r²SCAN": 4.71, "r²SCAN+rVV10": 4.77, "PBEsol": 4.89, "RPBE": 4.57}, "log₁₀ D₀ at 400 °C, with D₀ in m²/s": {"r²SCAN": -5.0, "r²SCAN+rVV10": -5.0, "PBEsol": -5.0, "RPBE": -5.0}}, "diffusivity in the slowest direction": {"direction, in r²SCAN at 400 °C": "within the (0 0 1) plane", "log₁₀ D, with D in m²/s": {"100 °C": {"r²SCAN": -69.0, "r²SCAN+rVV10": -69.7, "PBEsol": -71.3, "RPBE": -67.1}, "400 °C": {"r²SCAN": -40.5, "r²SCAN+rVV10": -41.0, "PBEsol": -41.8, "RPBE": -39.5}, "800 °C": {"r²SCAN": -27.3, "r²SCAN+rVV10": -27.6, "PBEsol": -28.2, "RPBE": -26.7}}, "activation energy at 400 °C, eV": {"r²SCAN": 4.73, "r²SCAN+rVV10": 4.79, "PBEsol": 4.9, "RPBE": 4.59}, "log₁₀ D₀ at 400 °C, with D₀ in m²/s": {"r²SCAN": -5.1, "r²SCAN+rVV10": -5.1, "PBEsol": -5.1, "RPBE": -5.1}}, "log₁₀ of the permeability in the fastest direction, in atoms m⁻¹ s⁻¹": {"under B₂H₆ and H₂": {"100 °C": {"r²SCAN": -26.2, "r²SCAN+rVV10": -25.5, "PBEsol": -26.0, "RPBE": -24.3}, "400 °C": {"r²SCAN": -2.1, "r²SCAN+rVV10": -1.7, "PBEsol": -2.0, "RPBE": -1.0}, "800 °C": {"r²SCAN": 9.2, "r²SCAN+rVV10": 9.5, "PBEsol": 9.3, "RPBE": 9.9}}}}, "the lowest form, in r²SCAN": {"form": "The guest lies 1.98 Å from the nearest site, which is one of Ta.", "guest's nearest atoms' distances, Å": {"Ta": [2.15, 2.15, 2.24, 2.24, 2.24, 2.24]}, "guest's Bader charge, e": -1.57, "guest's Bader volume, Å³": 10.6, "quanta of the guest's vibrations, meV": [84, 84, 102], "relaxation volume, Å³": 4.9, "strain energy of the fixed cell, eV": 0.02, "atoms around the guest (x y z from it, Å)": "Ta 0.00 0.00 2.15; Ta 0.00 0.00 -2.15; Ta 2.24 0.00 0.00; Ta 0.00 -2.24 0.00; Ta 0.00 2.24 0.00; Ta -2.24 0.00 0.00; N 2.20 0.00 2.15; N 2.20 0.00 -2.15; N 0.00 -2.20 -2.15; N 0.00 2.20 2.15; N 0.00 -2.20 2.15; N 0.00 2.20 -2.15; N -2.20 0.00 -2.15; N -2.20 0.00 2.15; N 2.19 -2.19 0.00; N 2.19 2.19 0.00; N -2.19 2.19 0.00; N -2.19 -2.19 0.00"}, "the highest saddle for travel in all three dimensions, in r²SCAN": {"on a hop in which": "the guest moves 3.08 Å", "form": "The guest lies 1.41 Å from the nearest site, which is one of Ta. Site with no atom of its own within 0.7 Å: N (1.5 Å from the guest). An atom of N (4.0 Å from the guest) lies off the sites, or shares one.", "guest's nearest atoms' distances, Å": {"Ta": [1.99, 2.0, 2.37, 2.42, 2.49, 2.5]}, "guest's Bader charge, e": -1.15, "guest's Bader volume, Å³": 9.9, "quanta of the guest's vibrations across the path, meV": [66, 129], "relaxation volume, Å³": 9.4, "strain energy of the fixed cell, eV": 0.07, "atoms around the guest (x y z from it, Å)": "Ta 1.47 -0.01 -1.34; Ta -1.44 -0.01 1.38; Ta 1.04 1.87 1.01; Ta -1.00 -1.96 -0.99; Ta -1.03 2.02 -1.02; Ta 1.06 -2.00 1.07; N -1.14 2.27 1.09; N -1.17 -2.25 1.12; N 1.17 -2.21 -1.21; N 1.16 2.24 -1.21; Ta 1.09 -0.06 3.10; Ta -1.06 0.01 -3.14; Ta 3.23 -0.01 0.97; Ta -3.31 0.01 -1.14"}, "path": {"about": "These hops can be repeated without end, with any steps between forms that differ by under 0.35 Å, which are taken to have no barrier and aren't listed. Energies here are r²SCAN's with the quicker settings, which can be 0.1 eV or more off, over form A, which is the lowest. A form with no energy wasn't fully relaxed in DFT, and its shape may be a learned potential's.", "forms": {"A": {"energy, eV": 0.0, "form": "The guest lies 1.98 Å from the nearest site, which is one of Ta.", "guest's nearest atoms' distances, Å": {"Ta": [2.15, 2.15, 2.24, 2.24, 2.24, 2.24]}}, "B": {"energy, eV": null, "form": "The guest lies 1.96 Å from the nearest site, which is one of Ta. Site with no atom of its own within 0.7 Å: N (3.0 Å from the guest). An atom of N (3.7 Å from the guest) lies off the sites, or shares one.", "guest's nearest atoms' distances, Å": {"Ta": [2.19, 2.2, 2.23, 2.24, 2.24, 2.25]}}, "C": {"energy, eV": null, "form": "The guest lies 1.96 Å from the nearest site, which is one of Ta. Site with no atom of its own within 0.7 Å: N (3.1 Å from the guest). An atom of N (5.4 Å from the guest) lies off the sites, or shares one.", "guest's nearest atoms' distances, Å": {"Ta": [2.15, 2.18, 2.22, 2.22, 2.22, 2.25]}}, "D": {"energy, eV": null, "form": "The guest is on a site of N, 0.05 Å from its centre. An atom of N (3.1 Å from the guest) lies off the sites, or shares one.", "guest's nearest atoms' distances, Å": {"Ta": [2.12, 2.15, 2.16, 2.17, 2.18, 2.18]}}}, "hops": [{"from": "A", "to": "B", "in which": "an atom of N moves 1.74 Å", "top, eV": 3.23}, {"from": "B", "to": "C", "in which": "an atom of N moves 1.75 Å", "top, eV": 3.36}, {"from": "C", "to": "D", "in which": "the guest moves 3.08 Å", "top, eV": 4.77}, {"from": "D", "to": "C", "in which": "the guest moves 3.08 Å", "top, eV": 4.77}, {"from": "C", "to": "B", "in which": "an atom of N moves 1.75 Å", "top, eV": 3.36}, {"from": "B", "to": "A", "in which": "an atom of N moves 1.74 Å", "top, eV": 3.23}]}, "notes_on_the_results": {"doubts": ["The barrier of a further direction rests on a hop that DFT checked only by single points, as no descent from a saddle confirmed it. No path was found without that hop.", "So high a barrier has many rival paths, and may be too high."]}, "run_times": ["a perfect crystal, relaxed in r²SCAN in VASP, 4 runs (1 to 12 atoms): 60 to 3,399 s each on 32 vCPUs (AMD EPYC, Intel Xeon).", "a perfect crystal, relaxed in PBEsol in VASP, 3 runs (1 to 12 atoms): 65 to 1,309 s each on 32 vCPUs (AMD EPYC, Intel Xeon).", "a perfect crystal, relaxed in RPBE in VASP, 3 runs (1 to 12 atoms): 53 to 1,514 s each on 32 vCPUs (AMD EPYC).", "a perfect crystal, relaxed in r²SCAN+rVV10 in VASP, 3 runs (1 to 12 atoms): 73 to 2,271 s each on 32 vCPUs (AMD EPYC, Intel Xeon).", "a reference gas, relaxed in r²SCAN in VASP, with its vibrations, 3 runs (2 to 8 atoms): 197 to 926 s each on 16 vCPUs (AMD EPYC).", "a reference gas, relaxed in PBEsol in VASP, with its vibrations, 3 runs (2 to 8 atoms): 131 to 347 s each on 16 vCPUs (AMD EPYC).", "a reference gas, relaxed in RPBE in VASP, with its vibrations, 3 runs (2 to 8 atoms): 90 to 338 s each on 16 vCPUs (AMD EPYC).", "a reference gas, relaxed in r²SCAN+rVV10 in VASP, with its vibrations, 3 runs (2 to 8 atoms): 550 to 2,376 s each on 16 vCPUs (AMD EPYC).", "single points in r²SCAN and r²SCAN+rVV10 in VASP, with Bader charges by critic2, and r²SCAN's levels on the fine mesh, 3 runs (112 to 113 atoms): 2,156 to 8,210 s each on 32 vCPUs (AMD EPYC).", "a PBEsol single point in VASP, on the coarse mesh, 3 runs (112 to 113 atoms): 596 to 677 s each on 16 vCPUs (AMD EPYC, Intel Xeon).", "a RPBE single point in VASP, on the coarse mesh, 3 runs (112 to 113 atoms): 631 to 826 s each on 16 vCPUs (AMD EPYC, Intel Xeon).", "a search for forms and paths with the learned potential PET-MAD-S 1.6, which only proposes structures (113 atoms): 3,818 s on 8 vCPUs (Intel Xeon).", "a search for forms and paths with the learned potential PET-OMat-S 1.0, which only proposes structures (113 atoms): 2,980 s on 8 vCPUs (AMD EPYC).", "the choice of the next runs, with any further paths from the learned potential PET-MAD-S 1.6, 15 runs: 3 to 821 s each on 4 vCPUs (AMD EPYC, Intel Xeon).", "a r²SCAN single point in VASP, to screen a proposed structure, 126 runs (113 atoms): 452 to 1,947 s each on 16 vCPUs (AMD EPYC, Intel Xeon).", "a r²SCAN relaxation in VASP, with the guest's force constants (113 atoms): 2,708 s on 32 vCPUs (AMD EPYC).", "a r²SCAN search for a saddle in VASP, with the guest's force constants and a descent to its ends, 10 runs (113 atoms): 3,214 to 12,867 s each on 32 vCPUs (AMD EPYC, Intel Xeon).", "a r²SCAN search for a saddle in VASP, from an elastic band, with the guest's force constants and a descent to its ends, 2 runs (113 atoms): 5,344 to 6,384 s each on 32 vCPUs (AMD EPYC, Intel Xeon).", "PBEsol single points in VASP, with and without spin, 2 runs (113 atoms): 1,462 to 3,650 s each on 16 vCPUs (Intel Xeon)."]}